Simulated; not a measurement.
{"material": "amorphous Si₄₄Ge₁₉Te₃₇", "family": "selector and phase-change alloys", "design": {"base": "Si", "second": "Te", "second_percent": 37, "third": "Ge", "third_percent": 19, "fourth": null, "fourth_percent": 0}, "nominal_atomic_percent": {"Ge": 19.0, "Si": 44.0, "Te": 37.0}, "method": "One cell of this glass, which learned potentials quenched from the melt and DFT then relaxed. One cell's values scatter about the glass's. The melts were cooled under a load, which was chosen to bring six trial glasses near their measured densities. So fast a quench leaves more disorder than a real glass has, and the composition may really crystallise or unmix. VASP then calculated the cells in r²SCAN+rVV10 at one k-point, without spin. A learned potential proposes how the ions follow a strain or a field, and directions in which it slides are pinned. That can leave one cell's modulus a fifth too high. The moduli are Voigt's averages, an upper bound. Neighbours are counted within 0.4 Å of the sum of their covalent radii but not across four-membered rings, and their means are over the atoms. The mean bond length averages each kind of bond's median. The formation energy is from the elements' crystals and molecules, with no correction. The electrons' responses are plain r²SCAN's. The spectrum is of independent electrons on a finer mesh, with the empty bands raised by HSE06's shift. Tauc's line is fitted where α is 100,000 to 400,000 per cm. The index is at 1550 nm, from that spectrum alone. The index leaves out the defects' absorption, below the Tauc gap or under 0.25 eV in r²SCAN. A nearly gapless cell's index can be a fifth from the others'.", "check_against_measurements": {"summary": "Against measurements on chalcogenide films and glasses, this method's mean error, and its root-mean-square error in a change, were: density 3% low and 4% (32 cases, and 1 with no value); Young's modulus 14% low and 20% (32 cases); index 7% high and 11% (18 cases); dielectric constant κ 4% high and 24% (8 cases, and 2 with no value); Tauc gap 22% low and 29% (27 cases). Over amorphous materials of all sorts, they were 1% high and 2% for 50 bond lengths, and 1% high and 13% for 53 coordination numbers. Between like materials the Tauc gap did no better than predicting no change. There were too few cases to judge dielectric constant κ. No formation energy or thermal conductivity was compared.", "properties": {"density": {"bar": "met", "least_change_taken_as_resolved": "10%"}, "Young's modulus": {"bar": "missed, with an error in a change of 20%, against a bar of 13% and 44% for predicting no change", "least_change_taken_as_resolved": "22%"}, "refractive index": {"bar": "missed, with an error in a change of 11%, against a bar of 3.5% and 22% for predicting no change", "least_change_taken_as_resolved": "13%"}, "mean bond length": {"bar": "missed, with an error in a change of 2.7% among films, against a bar of 2% and 22% for predicting no change", "least_change_taken_as_resolved": "4%"}, "mean coordination number": {"bar": "missed, with an error in a change of 13% (15% among films), against a bar of 10% and 69% for predicting no change", "least_change_taken_as_resolved": "17%"}}, "failed": {"Tauc gap, between like materials": "an error in a change of 29%, against a bar of 9% and 24% for predicting no change"}}, "atoms_in_the_cell": {"Ge": 19, "Si": 44, "Te": 37}, "density_g_per_cm3": 4.262, "youngs_modulus_gpa": 41.306, "mean_coordination": 3.26, "mean_bond_length_angstrom": 2.502, "formation_energy_ev_per_atom": 0.104, "static_dielectric_constant": 14.755, "refractive_index": 3.789, "tauc_gap_ev": 0.947, "bulk_modulus_gpa": 28.594, "shear_modulus_gpa": 16.401, "electronic_dielectric_constant": 11.814, "hse06_gap_between_levels_at_gamma_ev": 0.854, "failures": [], "structure_from_the_learned_potential": {"cubic_cell_side_angstrom": 14.163, "positions_angstrom": {"Ge": [[12.311, 13.166, 2.746], [8.197, 12.86, 10.172], [9.814, 14.054, 6.209], [10.838, 11.348, 3.614], [6.339, 1.812, 10.776], [4.224, 8.775, 11.071], [10.407, 2.101, 9.29], [6.922, 12.246, 13.755], [12.61, 11.317, 10.77], [3.869, 2.668, 1.912], [6.088, 7.417, 0.901], [0.671, 13.792, 5.964], [5.589, 13.449, 1.332], [1.668, 10.039, 7.327], [10.199, 13.858, 8.711], [4.482, 4.155, 9.038], [12.984, 4.774, 10.649], [8.981, 11.105, 12.125], [12.255, 2.451, 10.909]], "Si": [[5.565, 1.569, 0.613], [1.175, 5.089, 10.44], [2.008, 2.888, 0.361], [9.987, 5.387, 1.463], [10.428, 4.332, 13.523], [12.026, 9.304, 0.691], [2.073, 6.309, 6.202], [1.473, 5.238, 0.513], [0.347, 8.324, 8.504], [10.588, 11.019, 13.931], [4.493, 0.103, 5.124], [5.85, 1.514, 6.471], [6.642, 5.051, 5.952], [9.944, 5.839, 8.856], [13.862, 0.829, 10.071], [8.768, 3.826, 8.716], [12.527, 13.169, 9.147], [2.626, 1.943, 12.352], [8.101, 7.237, 12.072], [6.413, 5.531, 3.64], [3.19, 4.437, 5.235], [0.146, 9.519, 10.568], [8.083, 1.63, 5.608], [8.562, 3.777, 6.367], [12.133, 5.203, 8.478], [3.057, 1.271, 3.676], [10.031, 7.171, 10.776], [7.268, 9.42, 11.96], [11.475, 5.935, 12.13], [0.164, 8.396, 12.675], [6.713, 3.96, 9.843], [6.898, 3.445, 0.334], [1.79, 13.956, 2.416], [4.235, 4.755, 3.126], [4.861, 3.693, 6.693], [2.594, 3.235, 10.356], [9.488, 6.872, 6.83], [4.824, 1.16, 12.557], [12.517, 7.302, 13.677], [8.433, 3.5, 12.769], [7.09, 5.135, 11.774], [7.927, 4.373, 2.236], [12.935, 7.068, 7.273], [1.747, 6.462, 8.593]], "Te": [[8.578, 1.0, 11.878], [5.565, 9.83, 13.842], [0.141, 1.388, 1.317], [9.217, 12.022, 1.619], [1.177, 14.064, 11.904], [13.961, 6.257, 5.133], [3.238, 8.483, 5.745], [5.098, 12.896, 11.854], [13.269, 5.653, 1.297], [11.736, 0.758, 4.653], [4.212, 6.786, 9.047], [2.434, 10.601, 10.075], [0.557, 12.177, 3.723], [10.443, 9.756, 10.218], [5.021, 4.705, 13.197], [9.2, 11.582, 5.641], [0.391, 9.948, 0.478], [8.044, 1.929, 3.065], [1.34, 2.05, 8.517], [8.88, 7.487, 0.349], [11.122, 8.76, 6.704], [13.372, 11.859, 7.167], [11.822, 2.233, 13.47], [3.13, 12.794, 0.658], [2.952, 6.65, 2.03], [11.462, 8.844, 3.119], [1.35, 2.794, 4.762], [12.234, 12.671, 12.985], [10.141, 5.242, 5.019], [2.028, 6.582, 12.46], [5.783, 0.218, 8.722], [3.144, 12.762, 6.63], [6.276, 9.985, 9.743], [6.469, 8.035, 3.441], [12.087, 2.938, 7.361], [7.022, 7.334, 7.017], [6.07, 12.773, 3.781]]}}, "structure_relaxed_by_dft": {"cubic_cell_side_angstrom": 14.193, "positions_angstrom": {"Ge": [[12.333, 13.207, 2.728], [7.524, 12.565, 10.249], [9.89, 14.126, 6.292], [10.843, 11.404, 3.606], [6.425, 1.809, 10.759], [4.187, 8.665, 11.283], [10.46, 2.082, 9.277], [6.96, 12.155, 13.972], [12.656, 11.3, 10.722], [3.929, 2.674, 1.889], [6.149, 7.337, 0.971], [0.668, 13.855, 5.929], [5.601, 13.465, 1.406], [1.691, 10.175, 7.491], [10.14, 13.831, 8.829], [4.518, 4.23, 9.051], [13.037, 4.799, 10.656], [8.913, 11.119, 12.174], [12.315, 2.451, 10.864]], "Si": [[5.624, 1.542, 0.614], [1.2, 5.117, 10.42], [2.101, 2.882, 0.302], [10.029, 5.379, 1.473], [10.463, 4.375, 13.527], [12.033, 9.301, 0.665], [2.016, 6.326, 6.171], [1.532, 5.22, 0.481], [0.377, 8.365, 8.503], [10.592, 11.019, 13.922], [4.514, 0.19, 5.148], [5.874, 1.591, 6.503], [6.693, 5.084, 5.984], [9.991, 5.87, 8.85], [13.946, 0.811, 10.062], [8.84, 3.84, 8.741], [12.568, 13.182, 9.113], [2.725, 1.943, 12.331], [8.149, 7.194, 12.106], [6.462, 5.562, 3.662], [3.196, 4.452, 5.231], [0.108, 9.434, 10.606], [8.123, 1.629, 5.688], [8.606, 3.792, 6.398], [12.182, 5.23, 8.478], [3.098, 1.288, 3.656], [10.067, 7.216, 10.766], [7.279, 9.353, 12.069], [11.514, 5.976, 12.131], [0.149, 8.383, 12.717], [6.756, 3.978, 9.837], [6.93, 3.435, 0.391], [1.836, 14.008, 2.382], [4.297, 4.752, 3.144], [4.872, 3.759, 6.71], [2.638, 3.263, 10.353], [9.54, 6.926, 6.822], [4.937, 1.161, 12.546], [12.558, 7.292, 13.707], [8.47, 3.496, 12.851], [7.126, 5.092, 11.799], [7.975, 4.376, 2.284], [12.981, 7.111, 7.303], [1.742, 6.485, 8.562]], "Te": [[8.706, 1.131, 11.915], [5.559, 9.762, 13.947], [0.206, 1.396, 1.238], [9.222, 12.054, 1.583], [1.273, 14.096, 11.878], [13.918, 6.162, 5.149], [2.959, 8.625, 5.673], [5.161, 12.879, 11.884], [13.34, 5.631, 1.261], [11.699, 0.809, 4.551], [4.194, 6.856, 9.017], [2.408, 10.559, 10.508], [0.581, 12.24, 3.697], [10.344, 9.831, 10.2], [5.058, 4.688, 13.211], [9.224, 11.663, 5.651], [0.382, 9.967, 0.454], [7.838, 1.927, 3.165], [1.417, 2.038, 8.518], [8.926, 7.526, 0.354], [11.19, 8.823, 6.716], [13.349, 11.894, 7.062], [11.851, 2.267, 13.442], [3.178, 12.777, 0.653], [2.937, 6.624, 2.079], [11.512, 8.888, 3.114], [1.349, 2.829, 4.693], [12.242, 12.666, 12.928], [10.126, 5.269, 5.0], [2.047, 6.614, 12.463], [5.556, 0.336, 8.741], [3.162, 12.82, 6.597], [6.28, 9.995, 9.815], [6.484, 8.081, 3.492], [12.127, 2.979, 7.325], [7.072, 7.385, 7.033], [6.106, 12.848, 3.857]]}}, "run_times": ["melt and quench on a learned NEP in LAMMPS, and an anneal on PET-MAD-S 1.6, 6 runs (100 atoms): 935 to 1,302 s each on 4 vCPUs (AMD EPYC, Intel Xeon).", "r²SCAN+rVV10 relaxation in VASP, 6 runs (100 atoms): 281 to 980 s each on 16 vCPUs (AMD EPYC, Intel Xeon).", "r²SCAN response to a field in VASP, 4 runs (100 atoms): 1,963 to 2,495 s each on 16 vCPUs (AMD EPYC).", "r²SCAN+rVV10 force constants in VASP, 4 runs (100 atoms): 357 to 647 s each on 16 vCPUs (AMD EPYC, Intel Xeon).", "r²SCAN+rVV10 elastic constants in VASP, 6 runs (100 atoms): 648 to 1,230 s each on 16 vCPUs (AMD EPYC, Intel Xeon).", "HSE06 levels in VASP, 4 runs (100 atoms): 138 to 201 s each on 16 vCPUs (AMD EPYC, Intel Xeon).", "r²SCAN optical spectrum in VASP, 4 runs (100 atoms): 368 to 525 s each on 16 vCPUs (AMD EPYC, Intel Xeon)."]}